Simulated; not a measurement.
{"formula": "C3H5N13O2", "space_group": "C2/c", "property": "orbital make-up of the electronic states", "method": {"name": "r²SCAN+rVV10, with Löwdin's projections of the states", "program": "our DFT code", "known_error": "In our tests on 61 crystals, our DFT code and VASP agreed within 0.05 eV on a centre and 1 point on a share nine times in ten, but another choice of orbitals often changes a share by 10 to 60% of itself, and typically moves a centre by 0.1 eV, or by 0.3 for an early metal's d and 0.7 for a metal's p."}, "notes": ["Our DFT code projects the states on free atoms' orbitals, made orthogonal by Löwdin's method, and our own script averages over energy, so counts and shares are approximate.", "A shell's centre is the mean energy of the middle 80% of its filled states, over all its element's atoms, and its marks are the means around their 10% and 90% points. Its count includes its share of the bonds, so a formally empty shell has one too.", "Energies are from the valence-band top, and states are counted down to −12 eV. A shell may have gaps between its marks, so its centre is a mean and needn't be a level. Weight in a distant band can pull a mark far out, and the centre too.", "The shares of the highest filled and the lowest empty state are means over any states that are degenerate with them. Those within 0.3 eV can differ, since a flatter band nearby can outweigh that state.", "The rest of the states lies in shells that aren't named, such as most elements' outer s, or in no orbital, as between the atoms.", "The remaining notes are on the crystal's structure and ground state.", "The gap in r²SCAN+rVV10 is typically 20 to 30% too narrow, by our tests."], "caution": "Some of these results are doubtful; see the notes after them.", "structure": {"cell": {"a": 7.378, "b": 8.993, "c": 13.5, "beta": 98.65}, "sites": [["C", "4e", 0, 0.1323, 0.25], ["C", "8f", 0.0453, 0.4501, 0.9707], ["H", "4a", 0, 0, 0], ["H", "8f", 0.0833, 0.0737, 0.8018], ["H", "8f", 0.2445, 0.1974, 0.3487], ["O", "8f", 0.1473, 0.03, 0.4764], ["N", "4e", 0, 0.9862, 0.25], ["N", "8f", 0.0285, 0.3464, 0.5937], ["N", "8f", 0.0737, 0.3668, 0.2812], ["N", "8f", 0.1105, 0.283, 0.8694], ["N", "8f", 0.1223, 0.224, 0.3022], ["N", "8f", 0.2277, 0.4465, 0.9709], ["N", "8f", 0.233, 0.1582, 0.092]], "relaxed_in": "r²SCAN+rVV10", "starting_structure": "a calculated one from the Materials Cloud three-dimensional crystals database, as copied in the data set Massive Atomic Diversity"}, "values": {"filled_shells": {"C 2p": {"electrons_per_atom": 1.9, "centre_eV": -5.85, "lower_mark_eV": -10.0, "upper_mark_eV": -1.4}, "H 1s": {"electrons_per_atom": 0.4, "centre_eV": -8.21, "lower_mark_eV": -10.9, "upper_mark_eV": -5.4}, "O 2p": {"electrons_per_atom": 4.5, "centre_eV": -3.86, "lower_mark_eV": -8.9, "upper_mark_eV": -0.5}, "N 2p": {"electrons_per_atom": 3.0, "centre_eV": -4.74, "lower_mark_eV": -9.6, "upper_mark_eV": -1.1}}, "shares_within_0.3_eV_of_the_valence_band_top_percent": {"O 2p": 44, "N 2p": 42, "C 2p": 12, "the rest": 1}, "shares_within_0.3_eV_of_the_conduction_band_bottom_percent": {"N 2p": 63, "C 2p": 26, "O 2p": 8, "the rest": 3}, "shares_of_the_highest_filled_state_percent": {"N 2p": 52, "O 2p": 34, "C 2p": 12, "the rest": 1}, "shares_of_the_lowest_empty_state_percent": {"N 2p": 62, "C 2p": 27, "O 2p": 7, "the rest": 4}}, "ground_state": {"method": "r²SCAN+rVV10", "program": "our DFT code", "energy_above_hull_meV_per_atom": 453, "magnetic_order": "none"}, "notes_on_the_results": {"notes": ["What a shell has below the lowest energy that is counted, as in the 2s bands of N, O and F, is left out, so its count can be short. That limit may run through a band here, so the marks and centres of H 1s may depend on it."]}, "run_times": {"this_property": ["Our DFT code, r²SCAN+rVV10 single point with density of states (46 atoms, 75 k-points, 500-point k-mesh for the density of states): 2.6 min on 16 vCPUs (Intel Xeon)."]}}